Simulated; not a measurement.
{"formula": "CsTl2MnCl5", "space_group": "I4/mcm", "property": "magnetic ground state among collinear orders", "method": {"name": "r²SCAN+U+rVV10 (U = 1.7 eV on Mn)", "program": "dft", "known_error": "On oxides and halides with a U in our tests, it told rightly whether a magnet has a net moment or is an antiferromagnet in 158 of 184, missed measured ordered moments by 0.3 μB on average, and gave an order to 10 of 11 that really have none. Its competing phases and elements may have used any of our builds. Put on one zero, their energies agreed within 0.13 meV per atom in nine of ten, but about one magnetic run in fifty ended in another state."}, "notes": ["The moments are spins alone, and a site's is that within a sphere whose radius is about 0.4 of its atom's shortest bond.", "A label such as Cl2 counts that element's sites, in the structure's order.", "The values with spin–orbit coupling rest on a further run, with no atom moved and the spins started along c. All the others leave it out.", "In our tests on five chlorides and bromides, the gap in r²SCAN with a U was up to 1.5 eV too narrow.", "With spin–orbit coupling a gap in r²SCAN+U+rVV10 is usually too narrow, so it needn't be nearer the real one than the gap without."], "caution": "Some of these results are doubtful; see the notes after them.", "structure": {"cell": {"a": 8.507, "c": 14.667}, "sites": [["Cs", "4a", 0, 0, 0.25], ["Tl", "8h", 0.1601, 0.6601, 0], ["Mn", "4b", 0, 0.5, 0.25], ["Cl", "4c", 0, 0, 0], ["Cl", "16l", 0.1526, 0.6526, 0.3508]], "relaxed_in": "r²SCAN+U+rVV10 (U = 1.7 eV on Mn)", "starting_structure": "a calculated one from the Alexandria database"}, "values": {"magnetic_order": "antiferromagnetic", "kind_of_order_is_decided_in_this_method": true, "net_moment_μB_per_formula_unit": 0.0, "site_moments_μB": {"Mn": [4.3, -4.3], "Cl2": [0.03, -0.03]}, "with_spin_orbit": {"sizes_of_spin_moments_μB": {"Mn": 4.3}}, "without_it_on_the_same_k_points": {"sizes_of_spin_moments_μB": {"Mn": 4.3}}, "list_of_orders": [{"order": "the ground state's order (spins opposed in all of the Mn–Mn pairs at 6.02 Å and all at 7.33 Å)", "energy_meV_per_magnetic_atom": -1.1}, {"order": "spins opposed in half of the Mn–Mn pairs at 6.02 Å and all at 7.33 Å", "energy_meV_per_magnetic_atom": -0.8}, {"order": "spins opposed in all of the Mn–Mn pairs at 6.02 Å and none at 7.33 Å", "energy_meV_per_magnetic_atom": -0.8}, {"order": "spins opposed in half of the Mn–Mn pairs at 6.02 Å and half at 7.33 Å", "energy_meV_per_magnetic_atom": -0.6}, {"order": "parallel spins", "energy_meV_per_magnetic_atom": 0}]}, "ground_state": {"method": "r²SCAN+U+rVV10", "program": "dft", "energy_above_hull_meV_per_atom": 27}, "notes_on_the_results": {"notes": ["By their coarse meshes of k-points, the list's energies can be several meV off.", "Spins are opposed in all of the Mn–Mn pairs at 6.02 Å and in all at 7.33 Å. The spins form alternating (101) layers, 3.7 Å apart. With its spins parallel, the net moment is 5.00 μB per formula unit, which counts the spin outside the spheres too.", "This is the lowest state found from seven collinear starts. The list's distances and energies, per Mn, are from rougher runs with fewer k-points, on the structure relaxed from parallel spins. With the full k-points, and relaxed only where that promised a gain, this state lies 1.1 meV per Mn below parallel spins. Relaxing this order promised next to no gain, so its structure is the one to which the parallel start relaxed. The list leaves out further states, from −0.4 up."]}}